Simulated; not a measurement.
{"formula": "SrMgAmRuO6", "space_group": "Pc", "property": "magnetic ground state among collinear orders", "method": {"name": "r²SCAN", "program": "dft", "known_error": "On compounds of Ce, Yb and the actinides in our tests, it told rightly whether a magnet has a net moment or is an antiferromagnet in 29 of 41, and gave moments to 30 of 43 that have no magnetic order."}, "notes": ["The moments are spins alone, and a site's is that within a sphere whose radius is about 0.4 of its atom's shortest bond. That holds only a third to three quarters of a 4d or 5d ion's spin.", "A label such as O1 counts that element's sites, in the structure's order.", "The values with spin–orbit coupling rest on a further run, with no atom moved and the spins started along c. All the others leave it out.", "Nearly all the compounds of Am from which the hull is built are copies of like elements' compounds, so a missing competing phase is likelier than usual.", "A partly filled 5f shell has several states in r²SCAN, and a calculation can end in one that is up to 0.1 eV per atom above the lowest, with another gap and another ranking of the magnetic orders. In our tests against measurement, r²SCAN bound trivalent americium too weakly, by about 0.8 eV for each Am atom, and tetravalent by 0.4. So it can make americium divalent where it really isn't.", "The moments on americium are the spins alone, without the orbital moment. In trivalent americium, the usual kind, the orbital moment cancels the spin, so americium may really have no moment.", "The fillings of the 5f orbitals in these states weren't compared, so some of the difference between them may not be a coupling of the spins.", "r²SCAN puts the filled 5f levels of americium too high and the empty ones too low, so the real gap may be much wider than r²SCAN's, as it was by 1.5 to 2 eV in our tests of three dioxides.", "The ground state's two gaps alone don't show whether spin–orbit coupling has inverted the bands.", "With spin–orbit coupling a gap in r²SCAN is usually too narrow, unless the bands are inverted, so it needn't be nearer the real one than the gap without.", "The magnetic orders were compared without spin–orbit coupling, which is strong on Ru, and can change which is lowest."], "caution": "Some of these results are doubtful; see the notes after them.", "values": {"magnetic_order": "ferrimagnetic", "kind_of_order_is_decided_in_this_method": false, "net_moment_μB_per_formula_unit": 3.0, "magnetisation_T": 0.29, "site_moments_μB": {"Am": 5.32, "Ru": -1.49, "O1": -0.12, "O2": -0.14, "O3": -0.14, "O4": -0.15, "O5": -0.14, "O6": -0.16}, "with_spin_orbit": {"sizes_of_spin_moments_μB": {"Am": 5.11, "Ru": 1.47, "O": 0.14}, "net_spin_moment_μB_per_formula_unit": 2.85}, "without_it_on_the_same_k_points": {"sizes_of_spin_moments_μB": {"Am": 5.32, "Ru": 1.49, "O": 0.14}, "net_spin_moment_μB_per_formula_unit": 3.0}, "list_of_orders": [{"order": "spins opposed in all of the Am–Ru pairs at 3.24 Å, all at 3.39 Å, none at 3.59 Å, none of the Am–Am pairs at 5.34 Å and all at 5.57 Å", "energy_meV_per_magnetic_atom": -67}, {"order": "the ground state's order (spins opposed in all of the Am–Ru pairs at 3.24 Å, all at 3.39 Å, all at 3.59 Å, none of the Am–Am pairs at 5.34 Å and none at 5.57 Å)", "energy_meV_per_magnetic_atom": -66}, {"order": "spins opposed in all of the Am–Ru pairs at 3.24 Å, half at 3.39 Å, all at 3.59 Å, half of the Am–Am pairs at 5.34 Å and none at 5.57 Å", "energy_meV_per_magnetic_atom": -64}, {"order": "spins opposed in none of the Am–Ru pairs at 3.24 Å, all at 3.39 Å, all at 3.59 Å, all of the Am–Am pairs at 5.34 Å and all at 5.57 Å", "energy_meV_per_magnetic_atom": -52}, {"order": "parallel spins", "energy_meV_per_magnetic_atom": 0}]}, "structure": {"cell": {"a": 5.487, "b": 5.578, "c": 9.589, "beta": 125.08}, "sites": [["Sr", "2a", 0, 0.2168, 0], ["Mg", "2a", 0.2552, 0.2442, 0.7495], ["Am", "2a", 0.503, 0.2974, 0.4972], ["Ru", "2a", 0.757, 0.248, 0.2505], ["O", "2a", 0.0844, 0.2333, 0.4956], ["O", "2a", 0.4594, 0.2733, 0.0061], ["O", "2a", 0.4999, 0.0616, 0.2918], ["O", "2a", 0.5833, 0.4669, 0.7785], ["O", "2a", 0.8976, 0.0508, 0.7082], ["O", "2a", 1.0235, 0.449, 0.2279]], "relaxed_in": "r²SCAN", "starting_structure": "a guess, made by putting other elements into another crystal's structure, with its cell estimated from like compounds, by learned potentials and a fit to DFT's volumes"}, "ground_state": {"method": "r²SCAN", "program": "dft", "energy_above_hull_meV_per_atom": 20}, "notes_on_the_results": {"notes": ["By their coarse meshes of k-points, the list's energies can be several meV off.", "The magnetic order is undecided, since the lowest states are too close to rank with confidence. One of them has opposed spins and no net moment, and the values are for another. Spins are opposed in all of the Am–Ru pairs at 3.22 Å and in all at 3.36 Å. The pairs that O bridges at over 140° are Am–O–Am at 5.29 Å (163 to 164°), all parallel.", "This is the lowest state found from 18 collinear starts. The list's distances and energies, per Am or Ru atom, are from rougher runs with fewer k-points, on the structure relaxed from parallel spins. With the two compared states relaxed and with the full k-points, this state lies 76 meV per Am or Ru atom below parallel spins. The order that is lowest in the list ends 0.6 meV per Am or Ru atom above this one. The gap depends on the order: in r²SCAN and on the same k-points, another state, with opposed spins and no net moment, has a gap that is 0.25 eV wider. The list leaves out further states, from −58 up."]}}